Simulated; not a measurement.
{"material": "amorphous P₀.₆Sc₀.₄O₂.₁ on GaN", "family": "amorphous insulators on GaN and silicon carbide", "design": {"channel": "GaN", "host": "P", "guest": "Sc", "share": 0.4, "nitrogen": 0}, "what": "one cell of amorphous P₀.₆Sc₀.₄O₂.₁", "formula": "Sc14O76P22", "method": "Quenched from the melt with the learned potential PET-MAD, which also gave the vibrations, and relaxed with its cell in r²SCAN (our DFT code). The gap with vibrations is from one snapshot, so its difference from the gap at rest is noisy. A gap is at Γ. It passes over one filled level for every 20 anions, and up to as many empty ones that are spread over fewer than ten atoms. The optical permittivity is from r²SCAN in VASP.", "check_against_measurements": {"summary": "Barriers for holes were compared with 18 photoemission values from three groups, mostly of simple oxides on GaN. A change of insulator within one group's values was 0.63 eV off, against 1.03 eV for predicting no change, but among the metal oxides alone it was hardly better than predicting no change. Barriers for electrons failed the same check (1.6 eV off, no better than no change), and oxynitrides, the interface's own dipole and the other properties are unchecked.", "properties": {"barrier for holes": {"bar": "missed, with an error in a change of 0.63 eV, where 0.5 was allowed and predicting no change gives 1.03", "least_change_taken_as_resolved": "0.65 eV"}}, "failed": {"barrier for electrons": "an error in a change of 1.63 eV, against a bar of 0.50 and 1.60 for predicting no change"}}, "known_limit": "Against 12 measured cases on GaN and SiC, ten of this method's conduction edges were within about 0.8 eV, as often high as low. MgO's was about 3 eV too low, and that of an oxide of Al and Ti 1.5 eV too high. So a change in the barrier for electrons between insulators was no better than predicting none.", "caveats": ["By our own rule, a cell is partly crystallised if its cations' strongest Bragg peak is over half a perfect crystal's. Glassy ones have 0.15 to 0.4 of it, and some lie between.", "The hybrid's gaps of these glasses can miss those of real films by about 2 eV either way. Silica's is 9.9 eV against a measured 8.9 (Afanas'ev and Stesmans, 2000), and MgO's barriers on GaN are 2.3 eV for holes and 0.1 for electrons, against a measured 1.2 and 2.8 (Supardan and colleagues, 2019)."], "quench_ps": 15.0, "partly_crystallised": false, "density_g_cm3": 2.164, "optical_permittivity_zz": 2.239, "gap_ev": {"r2scan": 4.755, "hse06": 6.034, "dielectric_dependent_pbe0": 8.99, "dielectric_dependent_pbe0_with_vibrations": 8.932}, "cations": {"P": {"anions_around": 4.0, "median_bond_angstrom": 1.528}, "Sc": {"anions_around": 5.286, "median_bond_angstrom": 2.053}}, "largest_force_left_ev_angstrom": 0.031, "structure_from_learned_potential": {"lattice_angstrom": [[12.546, 0.0, 0.0], [0.0, 12.546, 0.0], [0.0, 0.0, 12.546]], "sites_fractional": [["P", 0.1978, 0.3921, 0.0312], ["O", 0.9236, 0.8833, 0.1297], ["Sc", 0.9132, 0.7315, 0.1657], ["O", 0.1996, 0.1986, 0.2796], ["O", 0.3096, 0.9362, 0.8649], ["P", 0.5138, 0.9593, 0.4488], ["P", 0.2533, 0.7334, 0.1699], ["O", 0.4711, 0.1167, 0.2678], ["O", 0.6653, 0.7003, 0.4158], ["O", 0.284, 0.9116, 0.4379], ["O", 0.5729, 0.2393, 0.1483], ["Sc", 0.5532, 0.7683, 0.646], ["Sc", 0.5153, 0.6358, 0.1417], ["O", 0.8479, 0.7106, 0.7297], ["O", 0.927, 0.3802, 0.3795], ["O", 0.3085, 0.4311, 0.0417], ["O", 0.5927, 0.5075, 0.411], ["O", 0.7934, 0.6988, 0.0664], ["O", 0.3973, 0.7687, 0.693], ["P", 0.5632, 0.6205, 0.4355], ["O", 0.6637, 0.0757, 0.2429], ["O", 0.351, 0.3252, 0.2285], ["P", 0.1123, 0.7343, 0.3617], ["P", 0.7128, 0.7474, 0.3087], ["O", 0.6451, 0.6828, 0.7451], ["O", 0.7873, 0.5766, 0.8506], ["O", 0.9345, 0.4524, 0.6687], ["O", 0.0726, 0.9857, 0.2206], ["O", 0.4938, 0.9833, 0.1201], ["O", 0.5129, 0.4902, 0.135], ["Sc", 0.1565, 0.2342, 0.8111], ["Sc", 0.0625, 0.468, 0.3774], ["O", 0.3469, 0.1288, 0.1115], ["O", 0.6763, 0.8778, 0.6275], ["O", 0.1161, 0.6227, 0.4027], ["P", 0.1799, 0.6607, 0.8164], ["P", 0.7002, 0.9846, 0.5769], ["O", 0.4516, 0.2939, 0.952], ["Sc", 0.9294, 0.5743, 0.7665], ["O", 0.5986, 0.6918, 0.014], ["O", 0.7615, 0.3559, 0.4925], ["O", 0.0328, 0.9513, 0.9203], ["Sc", 0.1806, 0.8843, 0.9403], ["P", 0.3239, 0.0412, 0.8041], ["O", 0.5407, 0.6407, 0.5518], ["O", 0.7338, 0.8677, 0.3137], ["P", 0.7018, 0.7559, 0.0122], ["P", 0.8643, 0.3068, 0.4534], ["Sc", 0.4511, 0.3526, 0.1001], ["Sc", 0.3818, 0.7927, 0.3912], ["O", 0.7393, 0.7722, 0.8915], ["P", 0.0469, 0.0593, 0.9735], ["O", 0.1224, 0.002, 0.5305], ["O", 0.2075, 0.8121, 0.094], ["Sc", 0.2022, 0.072, 0.1829], ["P", 0.2337, 0.3096, 0.2467], ["P", 0.5839, 0.173, 0.2469], ["O", 0.0273, 0.7596, 0.2835], ["P", 0.0864, 0.575, 0.1237], ["O", 0.1406, 0.7746, 0.8378], ["O", 0.0782, 0.4284, 0.5324], ["O", 0.0316, 0.5305, 0.2197], ["O", 0.9375, 0.2868, 0.5563], ["O", 0.3815, 0.1179, 0.8891], ["O", 0.0247, 0.6612, 0.069], ["O", 0.4882, 0.8572, 0.5137], ["O", 0.6857, 0.8684, 0.0568], ["O", 0.1568, 0.3354, 0.9364], ["O", 0.0744, 0.3103, 0.6968], ["O", 0.6226, 0.7397, 0.2247], ["O", 0.225, 0.8517, 0.6201], ["O", 0.1699, 0.321, 0.1332], ["O", 0.639, 0.9825, 0.4583], ["O", 0.8836, 0.0351, 0.2523], ["Sc", 0.6198, 0.919, 0.1922], ["O", 0.5037, 0.2254, 0.7724], ["O", 0.3939, 0.0377, 0.706], ["O", 0.3128, 0.2815, 0.8018], ["O", 0.8098, 0.0039, 0.5296], ["O", 0.1133, 0.4886, 0.0398], ["O", 0.2129, 0.0874, 0.7824], ["O", 0.8119, 0.6845, 0.2854], ["O", 0.2617, 0.6218, 0.8906], ["O", 0.4604, 0.0573, 0.4877], ["O", 0.0359, 0.1564, 0.9058], ["O", 0.2025, 0.6189, 0.1567], ["O", 0.3165, 0.7093, 0.5169], ["O", 0.9648, 0.0698, 0.0727], ["O", 0.1594, 0.0479, 0.0261], ["O", 0.8445, 0.1975, 0.4046], ["P", 0.752, 0.6827, 0.8007], ["P", 0.1879, 0.9093, 0.5105], ["O", 0.1138, 0.8135, 0.456], ["O", 0.2252, 0.6658, 0.691], ["O", 0.3723, 0.7224, 0.1733], ["O", 0.325, 0.9801, 0.2312], ["P", 0.0111, 0.3727, 0.6162], ["O", 0.1874, 0.3938, 0.3199], ["P", 0.4099, 0.0497, 0.1766], ["P", 0.297, 0.7471, 0.6304], ["Sc", 0.7863, 0.0553, 0.3723], ["P", 0.9617, 0.9892, 0.1734], ["O", 0.0803, 0.5907, 0.8004], ["O", 0.4762, 0.6609, 0.3597], ["O", 0.6135, 0.2342, 0.3458], ["O", 0.65, 0.0768, 0.6352], ["P", 0.4146, 0.2378, 0.8524], ["O", 0.5002, 0.9144, 0.3347], ["O", 0.2263, 0.7581, 0.2956], ["Sc", 0.5019, 0.1495, 0.6313], ["Sc", 0.6053, 0.3491, 0.4575], ["O", 0.5194, 0.2814, 0.5548]]}, "structure_after_r2scan": {"lattice_angstrom": [[12.695, -0.284, 0.174], [-0.284, 12.174, 0.072], [0.174, 0.072, 12.553]], "sites_fractional": [["P", 0.2073, 0.3697, 0.0511], ["O", 0.9328, 0.8841, 0.1378], ["Sc", 0.9114, 0.7255, 0.1551], ["O", 0.2351, 0.1885, 0.308], ["O", 0.3233, 0.9369, 0.8687], ["P", 0.5102, 0.96, 0.4447], ["P", 0.2503, 0.7273, 0.1738], ["O", 0.4803, 0.1273, 0.267], ["O", 0.6617, 0.7226, 0.4134], ["O", 0.283, 0.9115, 0.4282], ["O", 0.5874, 0.2506, 0.1436], ["Sc", 0.5273, 0.7685, 0.6488], ["Sc", 0.5143, 0.6395, 0.1536], ["O", 0.8025, 0.7052, 0.709], ["O", 0.9374, 0.3693, 0.3936], ["O", 0.3131, 0.4255, 0.0526], ["O", 0.6072, 0.5203, 0.4042], ["O", 0.7924, 0.7133, 0.0539], ["O", 0.37, 0.7589, 0.6873], ["P", 0.5654, 0.6297, 0.432], ["O", 0.6702, 0.0865, 0.2425], ["O", 0.3685, 0.3427, 0.2471], ["P", 0.1004, 0.7345, 0.3608], ["P", 0.7133, 0.7617, 0.3028], ["O", 0.6051, 0.6847, 0.7591], ["O", 0.7527, 0.5792, 0.8509], ["O", 0.9282, 0.4364, 0.6953], ["O", 0.0804, 0.003, 0.2175], ["O", 0.5014, 0.0035, 0.1118], ["O", 0.5197, 0.4925, 0.1367], ["Sc", 0.1723, 0.2367, 0.8127], ["Sc", 0.0724, 0.4595, 0.3963], ["O", 0.3687, 0.1626, 0.1102], ["O", 0.6527, 0.8802, 0.6326], ["O", 0.1005, 0.626, 0.417], ["P", 0.1465, 0.6329, 0.799], ["P", 0.6939, 0.9822, 0.5723], ["O", 0.4678, 0.3113, 0.9451], ["Sc", 0.8898, 0.5769, 0.7585], ["O", 0.5949, 0.7021, 0.021], ["O", 0.77, 0.3597, 0.5065], ["O", 0.0513, 0.9318, 0.9249], ["Sc", 0.1956, 0.8705, 0.9409], ["P", 0.3399, 0.0447, 0.8051], ["O", 0.5358, 0.6424, 0.5479], ["O", 0.7419, 0.885, 0.3023], ["P", 0.6989, 0.7687, 0.0066], ["P", 0.8664, 0.3, 0.4702], ["Sc", 0.4575, 0.3495, 0.1004], ["Sc", 0.3748, 0.7879, 0.3835], ["O", 0.7251, 0.7823, 0.8819], ["P", 0.0629, 0.0496, 0.9657], ["O", 0.1342, 0.016, 0.5249], ["O", 0.2103, 0.8071, 0.0961], ["Sc", 0.2107, 0.0958, 0.1753], ["P", 0.2567, 0.3072, 0.2749], ["P", 0.5951, 0.186, 0.2449], ["O", 0.0218, 0.7469, 0.277], ["P", 0.0868, 0.5506, 0.1344], ["O", 0.1863, 0.7335, 0.8618], ["O", 0.0708, 0.4314, 0.5536], ["O", 0.0421, 0.5055, 0.237], ["O", 0.9338, 0.2756, 0.5733], ["O", 0.3952, 0.1276, 0.8869], ["O", 0.0193, 0.6291, 0.0777], ["O", 0.4746, 0.8545, 0.5088], ["O", 0.69, 0.8856, 0.0491], ["O", 0.1741, 0.2945, 0.9657], ["O", 0.0723, 0.2996, 0.7091], ["O", 0.6241, 0.7547, 0.2217], ["O", 0.2111, 0.848, 0.6082], ["O", 0.1891, 0.2987, 0.1601], ["O", 0.635, 0.9768, 0.4546], ["O", 0.8932, 0.0514, 0.2443], ["Sc", 0.6198, 0.9326, 0.1833], ["O", 0.5126, 0.2426, 0.7629], ["O", 0.4125, 0.0361, 0.7084], ["O", 0.326, 0.296, 0.8041], ["O", 0.8042, 0.9847, 0.524], ["O", 0.1165, 0.4575, 0.057], ["O", 0.2332, 0.0896, 0.7791], ["O", 0.8046, 0.6919, 0.2779], ["O", 0.1778, 0.5246, 0.8349], ["O", 0.4655, 0.0623, 0.4849], ["O", 0.0481, 0.1387, 0.8862], ["O", 0.2018, 0.6085, 0.1551], ["O", 0.3018, 0.7012, 0.5075], ["O", 0.9785, 0.0684, 0.0618], ["O", 0.1723, 0.052, 0.0189], ["O", 0.8361, 0.1896, 0.4225], ["P", 0.7171, 0.6844, 0.7967], ["P", 0.186, 0.9158, 0.5004], ["O", 0.1008, 0.8292, 0.4417], ["O", 0.1944, 0.6555, 0.6754], ["O", 0.368, 0.7219, 0.1835], ["O", 0.3271, 0.9958, 0.2126], ["P", 0.0058, 0.3642, 0.6364], ["O", 0.201, 0.3884, 0.3441], ["P", 0.4194, 0.07, 0.1697], ["P", 0.2749, 0.7386, 0.6197], ["Sc", 0.7897, 0.0461, 0.3666], ["P", 0.9712, 0.9979, 0.171], ["O", 0.0272, 0.6446, 0.7843], ["O", 0.4794, 0.6609, 0.355], ["O", 0.6244, 0.2518, 0.3406], ["O", 0.6575, 0.0869, 0.6213], ["P", 0.4276, 0.2533, 0.848], ["O", 0.4964, 0.9182, 0.3296], ["O", 0.2172, 0.7522, 0.2961], ["Sc", 0.5115, 0.1569, 0.6257], ["Sc", 0.62, 0.3619, 0.4567], ["O", 0.5227, 0.2921, 0.5468]]}, "run_times": ["r²SCAN and HSE06 on the channel's crystal in our DFT code (4 atoms): 11 s on 16 vCPUs (Intel Xeon).", "melt, quench and vibrations of the glass with PET-MAD, 6 runs (112 atoms): 1,567 to 2,233 s each on 4 vCPUs (AMD EPYC, Intel Xeon).", "r²SCAN relaxation of the glass in our DFT code, 6 runs (112 atoms): 344 to 1,344 s each on 16 vCPUs (Intel Xeon).", "levels of the glass in our DFT code, once with HSE06 and twice with dielectric-dependent PBE0, 6 runs (112 atoms): 433 to 582 s each on 16 vCPUs (Intel Xeon).", "melt and quench of the insulator on the channel with PET-MAD, 10 runs (295 atoms): 1,444 to 1,833 s each on 16 vCPUs (AMD EPYC).", "r²SCAN relaxation of the stack in our DFT code, 10 runs (385 atoms): 438 to 1,100 s each on 16 vCPUs (Intel Xeon)."]}